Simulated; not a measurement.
{"fragment": "RhF4", "formula": "RhF4", "covered_by": "C*, 8 in the cell, or 7.9 a nm²", "face": "RhAl(110)", "about": "Part of a network of reactions for the thermal atomic layer deposition of RhAl on itself. The slab was cut from the crystal at rev-vdW-DF2's lattice (a = 2.990 Å), and is 6.4 Å thick, with its lowest 50% of atoms held and Al and Rh outermost. In rev-vdW-DF2 it had the lowest surface energy of 8 endings of 5 low-index faces that aren't polar, each in its smallest cell, at chemical potentials midway between those of the film's equilibria with its two neighbouring solids. In rev-vdW-DF2's tests of this slab with Cl, CO and an adatom, a finer k-mesh than the energies' moved an energy of adsorption by up to 0.04 eV (2.3%), a wider cell (where the site was the same) by 0.009 eV (0.5%), and more held layers by 0.06 eV (3.7%), where the percentages are of those energies' mean size.", "method": "Plane-wave PAW DFT in our DFT code. rev-vdW-DF2 made the structures and vibrations, from starts that learned potentials proposed, and r²SCAN+rVV10, optB88-vdW and RPBE are single points on those structures. optB88-vdW is close kin to rev-vdW-DF2, so their agreement shows little. RPBE has no dispersion, so it binds large fragments too weakly, to the slab and to each other. A star marks what is adsorbed. Energies are electronic, with no zero-point energy unless they say so. PET-MAD ran with D3 dispersion. The slab is Al32Rh32, with its lowest 32 atoms held, in a cell of 1.01 nm² by 22.5 Å, with a dipole correction. Its k-mesh is 2×2 shifted for structures and 3×3 for energies, which are extrapolated from a Gaussian smearing of 0.2 eV. Each energy had a search for lower electronic states. rev-vdW-DF2's also tested for a magnet, and the other methods have spin only where it found one. In a bond or a structure the slab's atoms are marked (s) and the layer's (l), and z is from the slab's highest atom under the layer alone. Atoms count as bonded within 1.22 times the sum of their covalent radii plus 0.1 Å, and hollows of different stacking aren't told apart. Wavenumbers are with the slab held still, so by the reduced mass the stretch of a bond to one of its atoms is too low, by up to about half where that atom is much the lighter. The layer is held still too, so the stretch of a heavy atom's bond to one of its light atoms can be several times too low. The layer's copies are spectators, and whatever the equation names is added to them. Every structure has that same count, which stay whole on the slab but are arranged anew, and its energy is taken against the layer alone, as its own search arranged it, which needn't be the lowest way. What is added can squeeze the spectators into the rest of a small cell, which can cost more than on a wide face at this coverage. Only a metal atom that is added, bare or in a complex, may bond to spectators, and not if one of its ligands is their like. Any other bond to one counts as another species, and so as another step. Whether such a layer would form, or last at a process's temperature, isn't tested here.", "the_layer_alone_in_rev-vdW-DF2": {"copies_by_their_bonds": {"C to 2 Al and 2 Rh": 6, "C to 1 Al and 2 Rh": 1, "C to 2 Al and 3 Rh": 1}, "it_rebuilds_the_face": "It moves atoms of the slab by up to about 1.5 Å."}, "known_errors": ["Against 9 binding energies of H, O and small molecules on Ru, Rh and Ir, derived from measurements, the mean absolute error was 0.33 eV (29% of the mean size) in rev-vdW-DF2, 0.49 (43%) in r²SCAN+rVV10, 0.33 (29%) in optB88-vdW and 0.29 (25%) in RPBE. In rev-vdW-DF2, all of them were too strong. RPBE's error is mostly that of NH₃ and two alkanes, which it binds too weakly or not at all. In rev-vdW-DF2, 7 differences between them of over 0.2 eV (0.61 on average) were 25% off, and 100% had the right sign. So rev-vdW-DF2 missed our pass mark (0.2 eV and 25%, with differences under 50% off and 85% right in sign). Trends between faces are barely tested. No measured case had a halogen, a precursor or a large ligand, or was on Mo or a compound.", "In all 26 whole reactions that were checked against tabulated enthalpies (of metal halides, carbonyls and RuO₄), all four methods put the way from the gaseous precursor to the film too far uphill, by a mean 1.6 to 1.9 eV a molecule (47% to 57% of the mean size). Their spread doesn't show this error, and how it's shared among the steps is unknown.", "That check is of clean faces. Among spectators only two values were checked, water's binding among O on Ru and CO's barrier to burning among O on Rh (with 0.44 of a layer, against the measured 0.5), and the mean absolute error was 0.18 eV (20% of the mean size) in rev-vdW-DF2, 0.33 (37%) in r²SCAN+rVV10, 0.18 (21%) in optB88-vdW and 0.27 (30%) in RPBE. These are too few for a pass.", "A lower arrangement may exist. A fragment that is no step's reactant has seldom had such a start.", "Of 161 random states and tops on covered faces, a search twice as long from another seed found one lower by over 0.1 eV for 29 (18%), by 1.12 eV at most, and only a higher one for 25. It found one for 1 of the 2 that had none.", "In 14 random cases with no spin in the narrower cells, VASP's r²SCAN+rVV10 gave the saddles' heights over their two ends within 0.008 eV of this program's on average (1.0% of their mean size), and 0.04 eV at worst."], "search": "The learned potential PET-MAD relaxed 120 starts, and then 64 changes to the lowest. Some were set aside, as two spectators came within bonding distance (56 starts); it broke up (16 starts); one of the slab's atoms left its site (11 starts); it bonded to a spectator (2 starts). Another learned potential relaxed the lowest again. DFT relaxed 4 of the proposed structures.", "reaction": "RhF4(g) → RhF4*", "its_energy_eV": {"covered": {"rev-vdW-DF2": -8.99, "r²SCAN+rVV10": -9.59, "optB88-vdW": -9.24, "RPBE": -7.56, "range": "2.03 eV, 23% of their mean size (0.60 eV without RPBE)", "signs": "agree"}, "clean": {"rev-vdW-DF2": -6.54, "r²SCAN+rVV10": -6.84, "optB88-vdW": -6.87, "RPBE": -5.2}}, "rise_from_the_clean_face_eV": {"rev-vdW-DF2": -2.44, "r²SCAN+rVV10": -2.75, "optB88-vdW": -2.37, "RPBE": -2.37, "range": "0.38 eV, 15% of their mean size (0.38 eV without RPBE)", "signs": "agree"}, "in_rev-vdW-DF2": {"bonded": "Rh to 4 Al and 1 Rh; F to 1 Al (×4)", "bonded_on_the_clean_face": "Rh to 1 Rh; F to 1 Al (×4)", "bonds_to_the_slab_Å": {"Rh1–Al(s)": [2.88, 2.9, 2.95, 3.0], "Rh1–Rh(s)": [2.88], "F2–Al(s)": [1.79], "F3–Al(s)": [1.74], "F4–Al(s)": [1.79], "F5–Al(s)": [1.76]}, "own_bonds_Å": {"Rh1–F2": 2.1, "Rh1–F3": 2.12, "Rh1–F4": 2.06, "Rh1–F5": 2.07}, "bader_charge_e": -2.44, "bader_charges_e": {"Rh1": 0.73, "F2": -0.8, "F3": -0.8, "F4": -0.78, "F5": -0.79}, "work_function_eV": {"the_layer_alone": 4.62, "with_it": 5.08}, "to_the_nearest_spectators_Å": ["F5–C(l) 3.09", "F3–C(l) 3.12", "F4–C(l) 3.14"], "structure_Å": "Rh1 0.00 0.00 1.44; F2 2.04 0.36 1.10; F3 -2.07 -0.31 1.78; F4 0.36 -2.01 1.18; F5 -0.38 2.02 1.67; Al(s) 1.99 0.42 -0.70; Al(s) -2.67 -0.51 0.15; Al(s) 0.47 -1.99 -0.61; Al(s) -0.48 2.42 -0.04; Rh(s) -0.44 0.26 -1.40; C(l) -1.44 4.16 -0.29; C(l) -3.41 -2.35 -0.16; C(l) -0.59 -3.63 -1.34"}, "doubts": ["Some of these results are doubtful; see the notes after them."], "notes_on_the_results": {"doubts": ["RhF4*, with the layer, moves an atom of the slab by about 1.76 Å, so it doesn't simply lie on the face as that was cut.", "The layer itself may not last. In rev-vdW-DF2 a structure of it in which one of the slab's atoms left its site lay 0.53 eV lower, and was set aside."]}, "run_times": ["a search for a fragment's layers with the learned potential PET-MAD (80 atoms): 2,221 s on 16 vCPUs (AMD EPYC).", "anneals by molecular dynamics, and relaxations with a learned potential, and not DFT (72 atoms): 85 s on one shared H100.", "relaxations with a learned potential, and not DFT, 2 runs (72 to 77 atoms): 1 to 2 s each on one shared H100.", "rev-vdW-DF2 relaxation of a slab in our DFT code, 9 runs (72 to 77 atoms): 49 to 302 s each on 16 vCPUs (AMD EPYC, Intel Xeon).", "rev-vdW-DF2 single point on a slab in our DFT code, with a search for lower electronic states, 5 runs (72 to 77 atoms): 35 to 226 s each on 16 vCPUs (AMD EPYC, Intel Xeon).", "a search for a fragment's poses with the learned potential PET-MAD (69 atoms): 295 s on 16 vCPUs (AMD EPYC).", "a search for a fragment's poses among spectators with the learned potential PET-MAD (77 atoms): 956 s on 16 vCPUs (Intel Xeon).", "r²SCAN+rVV10 single point on a slab in our DFT code, with a search for lower electronic states, 3 runs (72 to 77 atoms): 104 to 189 s each on 16 vCPUs (AMD EPYC, Intel Xeon).", "optB88-vdW single point on a slab in our DFT code, with a search for lower electronic states, 3 runs (72 to 77 atoms): 44 to 132 s each on 16 vCPUs (AMD EPYC, Intel Xeon).", "RPBE single point on a slab in our DFT code, with a search for lower electronic states, 3 runs (72 to 77 atoms): 33 to 64 s each on 16 vCPUs (AMD EPYC, Intel Xeon).", "rev-vdW-DF2 force constants of an adsorbate by finite differences in our DFT code (77 atoms): 237 s on 16 vCPUs (AMD EPYC)."]}